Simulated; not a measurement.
{"formula": "Cu2ZrGe", "space_group": "Cmcm", "property": "orbital make-up of the electronic states", "method": {"name": "r²SCAN, with Löwdin's projections of the states", "program": "our DFT code", "known_error": "In our tests on 61 crystals, our DFT code and VASP agreed within 0.05 eV on a centre and 1 point on a share nine times in ten, but another choice of orbitals often changes a share by 10 to 60% of itself, and typically moves a centre by 0.1 eV, or by 0.3 for an early metal's d and 0.7 for a metal's p."}, "notes": ["Our DFT code projects the states on free atoms' orbitals, made orthogonal by Löwdin's method, and our own script averages over energy, so counts and shares are approximate.", "A shell's centre is the mean energy of the middle 80% of its filled states, over all its element's atoms, and its marks are the means around their 10% and 90% points. Its count includes its share of the bonds, so a formally empty shell has one too.", "Energies are from the Fermi level, and states are counted down to −12 eV, or −17 for Zr 4d, Ge 4s and Ge 4p. A shell may have gaps between its marks, so its centre is a mean and needn't be a level. Weight in a distant band can pull a mark far out, and the centre too.", "Densities of states are of both spins, and are converged to about 5%, except beside narrow peaks and in dips. Those at the Fermi level are averaged over about 0.1 eV, so beside a steep edge they take in its tail.", "The rest of the states lies in shells that aren't named, such as most elements' outer s, or in no orbital, as between the atoms. Most metals' empty p shells aren't projected on, so their neighbours' counts and shares take in part of that weight."], "values": {"filled_shells": {"Cu 3d": {"electrons_per_atom": 9.7, "centre_eV": -3.65, "lower_mark_eV": -4.7, "upper_mark_eV": -2.4}, "Zr 4d": {"electrons_per_atom": 3.2, "centre_eV": -2.61, "lower_mark_eV": -6.4, "upper_mark_eV": -0.5}, "Ge 4s": {"electrons_per_atom": 1.4, "centre_eV": -9.6, "lower_mark_eV": -11.0, "upper_mark_eV": -3.9}, "Ge 4p": {"electrons_per_atom": 3.5, "centre_eV": -3.74, "lower_mark_eV": -6.4, "upper_mark_eV": -1.1}}, "states_at_the_fermi_level_per_eV_per_atom": 0.33, "mean_states_per_eV_per_atom_in_ranges_from_the_fermi_level": {"−1.5 to 0 eV": 0.46, "−0.3 to 0 eV": 0.3, "0 to 0.3 eV": 0.32, "0 to 1.5 eV": 0.53}, "shares_at_the_fermi_level_percent": {"Zr 4d": 64, "Cu 3d": 12, "Ge 4p": 9, "Ge 4s": 1, "the rest": 13}, "states_at_the_fermi_level_per_eV_per_atom_of_its_element": {"Cu 3d": 0.082, "Zr 4d": 0.86, "Ge 4s": 0.011, "Ge 4p": 0.12}}, "structure": {"cell": {"a": 3.997, "b": 9.572, "c": 6.314}, "sites": [["Cu", "8f", 0, 0.1229, 0.0547], ["Zr", "4c", 0, 0.4161, 0.25], ["Ge", "4c", 0, 0.705, 0.25]], "relaxed_in": "r²SCAN", "starting_structure": "a calculated one from the Alexandria database"}, "ground_state": {"method": "r²SCAN", "program": "our DFT code", "energy_above_hull_meV_per_atom": 98, "magnetic_order": "none"}, "notes_on_the_results": {"notes": ["Within 1.5 eV of the Fermi level the density of states, per eV and atom and averaged over about 0.1 eV, is highest (0.96) at the upper end of that range. Within 1.5 eV of the Fermi level it is lowest (0.22) at −0.35 eV."]}, "run_times": {"this_property": ["Our DFT code, r²SCAN single point with density of states (8 atoms, 600 k-points, 3,564-point k-mesh for the density of states): 53 s on 16 vCPUs (Intel Xeon)."]}}